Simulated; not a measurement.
{"formula": "Tl3CeU2Se6", "space_group": "C2/m", "property": "magnetic ground state among collinear orders", "method": {"name": "r²SCAN+rVV10", "program": "dft", "known_error": "On compounds of Ce, Yb and the actinides in our tests, it told rightly whether a magnet has a net moment or is an antiferromagnet in 29 of 41, and gave moments to 30 of 43 that have no magnetic order. Its competing phases and elements may have used any of our builds. Put on one zero, their energies agreed within 0.13 meV per atom in nine of ten, but about one magnetic run in fifty ended in another state."}, "notes": ["The moments are spins alone, and a site's is that within a sphere whose radius is about 0.4 of its atom's shortest bond.", "A label such as Se2 counts that element's sites, in the structure's order.", "The values with spin–orbit coupling rest on a further run, with no atom moved and the spins started along c. All the others leave it out. A small change in Ce's spin doesn't show that the coupling matters little.", "r²SCAN leaves the 4f electron of trivalent Ce at the Fermi level, which can make an insulator a metal. A partly filled 4f shell has several states in r²SCAN, and a calculation can end in one that is up to 0.1 eV per atom above the lowest.", "A partly filled 5f shell has several states in r²SCAN, and a calculation can end in one that is up to 0.1 eV per atom above the lowest, with another gap and another ranking of the magnetic orders.", "The moments on uranium are the spins alone, without the orbital moment, which opposes the spin and is usually as large or larger. The real moments on uranium, and their order, may be quite different, or they may vanish.", "The fillings of the 5f orbitals in these states weren't compared, so some of the difference between them may not be a coupling of the spins.", "r²SCAN puts the filled 5f levels of uranium too high and the empty ones too low, so the real gap may be much wider than r²SCAN's.", "With spin–orbit coupling a gap in r²SCAN+rVV10 is usually too narrow, so it needn't be nearer the real one than the gap without.", "The moment on Ce is the spin alone, without the orbital moment, which opposes the spin and is usually larger."], "caution": "Some of these results are doubtful; see the notes after them.", "structure": {"cell": {"a": 7.414, "b": 12.84, "c": 8.063, "beta": 107.85}, "sites": [["Tl", "2a", 0, 0, 0], ["Tl", "4g", 0, 0.3343, 0], ["Ce", "2d", 0, 0.5, 0.5], ["U", "4h", 0, 0.1671, 0.5], ["Se", "4i", 0.2326, 0, 0.7107], ["Se", "8j", 0.2395, 0.3313, 0.7125]], "relaxed_in": "r²SCAN+rVV10", "starting_structure": "a calculated one from the Alexandria database"}, "values": {"magnetic_order": "antiferromagnetic", "kind_of_order_is_decided_in_this_method": true, "net_moment_μB_per_formula_unit": 0.0, "site_moments_μB": {"Ce": [1.04, -1.04], "U": [2.61, -2.61], "Se2": [0.03, -0.03, 0.0]}, "with_spin_orbit": {"sizes_of_spin_moments_μB": {"Ce": 1.04, "U": 2.46}}, "without_it_on_the_same_k_points": {"sizes_of_spin_moments_μB": {"Ce": 1.04, "U": 2.61}}, "list_of_orders": [{"order": "the ground state's order (spins opposed in half of the U–U pairs at 4.26 Å, all at 4.29 Å, none of the Ce–Ce pairs at 8.06 Å, none of the Ce–U pairs at 4.25 Å and half at 4.28 Å)", "energy_meV_per_magnetic_atom": -54}, {"order": "spins opposed in half of the U–U pairs at 4.26 Å, all at 4.29 Å, none of the Ce–Ce pairs at 8.06 Å, all of the Ce–U pairs at 4.25 Å and half at 4.28 Å", "energy_meV_per_magnetic_atom": -52}, {"order": "spins opposed in all of the U–U pairs at 4.26 Å, none at 4.29 Å, all of the Ce–Ce pairs at 8.06 Å, all of the Ce–U pairs at 4.25 Å and none at 4.28 Å", "energy_meV_per_magnetic_atom": -47}, {"order": "parallel spins", "energy_meV_per_magnetic_atom": 0}]}, "ground_state": {"method": "r²SCAN+rVV10", "program": "dft", "energy_above_hull_meV_per_atom": 9}, "notes_on_the_results": {"notes": ["By their coarse meshes of k-points, the list's energies can be several meV off.", "U spins are opposed in half of the U–U pairs at 4.27 Å and in all at 4.29 Å. Ce spins are opposed in 2/3 of the Ce–Ce pairs at 7.41 Å and in none at 8.06 Å. The spins form (110) layers 2.1 Å apart, three up and three down.", "This is the lowest state found from 15 collinear starts. The list's distances and energies, per Ce or U atom, are from rougher runs with fewer k-points, on the structure relaxed from parallel spins. With the two compared states relaxed and with the full k-points, this state lies 54 meV per Ce or U atom below parallel spins. The list leaves out further states, from −45 up.", "The ground state's band edges weren't searched for again with spin–orbit coupling, so its gap with that may be too wide."]}}